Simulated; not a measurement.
{"series": "The ions of Ru(MeCp)₂₋ₙ(NH2)ₙ, in the gas", "what_changes": "the number of MeCp ligands that NH2 replaces, n", "about": "These values are gathered from the members' own records, and the series may have further members that aren't given here. A pair of members is compared in the methods that have both. The methods disagree on it if two put it in opposite orders, each by more than any stated margin, and it's otherwise too close to tell if one is within that margin. Signs are counted likewise. A percentage is null where the mean size is within the margin. Agreement between methods doesn't show that they're right.", "quantities": [{"quantity": "the vertical ionisation energy, in eV", "methods_and_checks": ["Single points in PySCF, in a triple-zeta basis with diffuse functions (quadruple zeta for CCSD(T)), on ωB97X-D3(BJ) structures, with a shared spin–orbit shift and, unless the value is vertical, zero-point energy. A member may never have been made. The check that follows covers only the members that are marked as within it. On 24 measured vertical ionisation energies of transition metals' compounds (d⁰ and d¹⁰ halides and oxides, metallocenes and two carbonyls), ωB97M-V is off by a mean of 0.22 eV (2.3%), which passes the limit of 5% that was set beforehand, as do its trends."], "members": [{"member": "Ru(MeCp)2", "note": "It's within the check. In PBE0-D3(BJ) and r²SCAN-D4, Ru(MeCp)2⁺ at the neutral's structure slid away from the electronic state that it started in.", "ωB97M-V": 7.12, "PBE0-D3(BJ)": 7.01, "r²SCAN-D4": 7.03, "B2GP-PLYP-D3(BJ)": 7.27}, {"member": "Ru(MeCp)(NH2)", "ωB97M-V": 7.0, "PBE0-D3(BJ)": 6.89, "r²SCAN-D4": 6.82, "B2GP-PLYP-D3(BJ)": 7.01, "CCSD(T)": 7.08}, {"member": "Ru(NH2)2", "note": "The quintet of Ru(NH2)2 lies too close to its triplet to be sure of its spin.", "ωB97M-V": 7.48, "PBE0-D3(BJ)": 7.5, "r²SCAN-D4": 7.44, "B2GP-PLYP-D3(BJ)": 7.43, "CCSD(T)": 7.39}], "agreement": {"margin": 0.05, "all methods": {"on_each_member's_sign": {"agree": 3, "disagree": 0}, "on_each_pair's_order": {"agree": 3, "disagree": 0}}, "PBE0-D3(BJ) against ωB97M-V": {"on_each_member's_sign": {"agree": 3, "disagree": 0}, "on_each_pair's_order": {"agree": 3, "disagree": 0}, "mean_difference": -0.0667, "mean_absolute_difference_as_percent_of_the_mean_size": 1.1, "mean_absolute_difference_in_changes_between_members_as_percent_of_their_mean_size": 27.1}, "r²SCAN-D4 against ωB97M-V": {"on_each_member's_sign": {"agree": 3, "disagree": 0}, "on_each_pair's_order": {"agree": 3, "disagree": 0}, "mean_difference": -0.103, "mean_absolute_difference_as_percent_of_the_mean_size": 1.4, "mean_absolute_difference_in_changes_between_members_as_percent_of_their_mean_size": 29.2}, "B2GP-PLYP-D3(BJ) against ωB97M-V": {"on_each_member's_sign": {"agree": 3, "disagree": 0}, "on_each_pair's_order": {"agree": 3, "disagree": 0}, "mean_difference": 0.0367, "mean_absolute_difference_as_percent_of_the_mean_size": 1.0, "mean_absolute_difference_in_changes_between_members_as_percent_of_their_mean_size": 41.7}, "CCSD(T) against ωB97M-V": {"on_each_member's_sign": {"agree": 2, "disagree": 0}, "on_each_pair's_order": {"agree": 1, "disagree": 0}, "mean_difference": -0.005, "mean_absolute_difference_as_percent_of_the_mean_size": 1.2, "mean_absolute_difference_in_changes_between_members_as_percent_of_their_mean_size": 35.4}}}, {"quantity": "the adiabatic ionisation energy, in eV", "methods_and_checks": ["Single points in PySCF, in a triple-zeta basis with diffuse functions (quadruple zeta for CCSD(T)), on ωB97X-D3(BJ) structures, with a shared spin–orbit shift and, unless the value is vertical, zero-point energy. A member may never have been made. Each ion has the lowest form that any start reached. Other isomers weren't searched for, and may lie lower. The check that follows covers only the members that are marked as within it. On 23 measured adiabatic ionisation energies of transition metals' compounds (small oxides, carbonyls, Cp compounds and three monofluorides), ωB97M-V is off by a mean of 0.22 eV (2.9%), which passes the limit of 5% that was set beforehand, as do its trends."], "members": [{"member": "Ru(MeCp)2", "ωB97M-V": 6.92, "PBE0-D3(BJ)": 6.88, "r²SCAN-D4": 6.85, "B2GP-PLYP-D3(BJ)": 7.07}, {"member": "Ru(MeCp)(NH2)", "ωB97M-V": 6.82, "PBE0-D3(BJ)": 6.73, "r²SCAN-D4": 6.67, "B2GP-PLYP-D3(BJ)": 6.84, "CCSD(T)": 6.93}, {"member": "Ru(NH2)2", "note": "The quintet of Ru(NH2)2 lies too close to its triplet to be sure of its spin.", "ωB97M-V": 7.32, "PBE0-D3(BJ)": 7.28, "r²SCAN-D4": 7.25, "B2GP-PLYP-D3(BJ)": 7.19, "CCSD(T)": 7.23}], "agreement": {"margin": 0.05, "all methods": {"on_each_member's_sign": {"agree": 3, "disagree": 0}, "on_each_pair's_order": {"agree": 3, "disagree": 0}}, "PBE0-D3(BJ) against ωB97M-V": {"on_each_member's_sign": {"agree": 3, "disagree": 0}, "on_each_pair's_order": {"agree": 3, "disagree": 0}, "mean_difference": -0.0567, "mean_absolute_difference_as_percent_of_the_mean_size": 0.8, "mean_absolute_difference_in_changes_between_members_as_percent_of_their_mean_size": 10.0}, "r²SCAN-D4 against ωB97M-V": {"on_each_member's_sign": {"agree": 3, "disagree": 0}, "on_each_pair's_order": {"agree": 3, "disagree": 0}, "mean_difference": -0.0967, "mean_absolute_difference_as_percent_of_the_mean_size": 1.4, "mean_absolute_difference_in_changes_between_members_as_percent_of_their_mean_size": 16.0}, "B2GP-PLYP-D3(BJ) against ωB97M-V": {"on_each_member's_sign": {"agree": 3, "disagree": 0}, "on_each_pair's_order": {"agree": 3, "disagree": 0}, "mean_difference": 0.0133, "mean_absolute_difference_as_percent_of_the_mean_size": 1.4, "mean_absolute_difference_in_changes_between_members_as_percent_of_their_mean_size": 56.0}, "CCSD(T) against ωB97M-V": {"on_each_member's_sign": {"agree": 2, "disagree": 0}, "on_each_pair's_order": {"agree": 1, "disagree": 0}, "mean_difference": 0.01, "mean_absolute_difference_as_percent_of_the_mean_size": 1.4, "mean_absolute_difference_in_changes_between_members_as_percent_of_their_mean_size": 40.0}}}, {"quantity": "the adiabatic electron affinity, in eV", "methods_and_checks": ["Single points in PySCF, in a triple-zeta basis with diffuse functions (quadruple zeta for CCSD(T)), on ωB97X-D3(BJ) structures, with a shared spin–orbit shift and, unless the value is vertical, zero-point energy. A member may never have been made. Each ion has the lowest form that any start reached. Other isomers weren't searched for, and may lie lower. The check that follows covers only the members that are marked as within it. On 36 measured adiabatic electron affinities of transition metals' compounds (mostly oxides and carbonyls, with only two halides), ωB97M-V is off by a mean of 0.20 eV (9.8%), which passes the limit of 12% that was set beforehand, as do its trends."], "members": [{"member": "Ru(MeCp)2", "note": "No form of Ru(MeCp)2⁻ was found that holds its electron and lies less than 1 eV above Ru(MeCp)2, in ωB97X-D3(BJ) and without zero-point energy."}, {"member": "Ru(MeCp)(NH2)", "ωB97M-V": 0.19, "PBE0-D3(BJ)": 0.2, "r²SCAN-D4": 0.32, "B2GP-PLYP-D3(BJ)": 0.28, "CCSD(T)": 0.31}, {"member": "Ru(NH2)2", "note": "The quintet of Ru(NH2)2 lies too close to its triplet to be sure of its spin. Ru(NH2)2⁻ keeps 2 imaginary modes, of up to 130i cm⁻¹, which pushing the atoms that way didn't remove.", "ωB97M-V": 1.19, "PBE0-D3(BJ)": 1.01, "r²SCAN-D4": 1.02, "B2GP-PLYP-D3(BJ)": 1.17, "CCSD(T)": 1.31}], "agreement": {"margin": 0.05, "all methods": {"on_each_member's_sign": {"agree": 2, "disagree": 0}, "on_each_pair's_order": {"agree": 1, "disagree": 0}}, "PBE0-D3(BJ) against ωB97M-V": {"on_each_member's_sign": {"agree": 2, "disagree": 0}, "on_each_pair's_order": {"agree": 1, "disagree": 0}, "mean_difference": -0.085, "mean_absolute_difference_as_percent_of_the_mean_size": 13.8, "mean_absolute_difference_in_changes_between_members_as_percent_of_their_mean_size": 19.0}, "r²SCAN-D4 against ωB97M-V": {"on_each_member's_sign": {"agree": 2, "disagree": 0}, "on_each_pair's_order": {"agree": 1, "disagree": 0}, "mean_difference": -0.02, "mean_absolute_difference_as_percent_of_the_mean_size": 21.7, "mean_absolute_difference_in_changes_between_members_as_percent_of_their_mean_size": 30.0}, "B2GP-PLYP-D3(BJ) against ωB97M-V": {"on_each_member's_sign": {"agree": 2, "disagree": 0}, "on_each_pair's_order": {"agree": 1, "disagree": 0}, "mean_difference": 0.035, "mean_absolute_difference_as_percent_of_the_mean_size": 8.0, "mean_absolute_difference_in_changes_between_members_as_percent_of_their_mean_size": 11.0}, "CCSD(T) against ωB97M-V": {"on_each_member's_sign": {"agree": 2, "disagree": 0}, "on_each_pair's_order": {"agree": 1, "disagree": 0}, "mean_difference": 0.12, "mean_absolute_difference_as_percent_of_the_mean_size": 17.4, "mean_absolute_difference_in_changes_between_members_as_percent_of_their_mean_size": 0.0}}}, {"quantity": "the peak of the total cross section for ionisation by electrons, in Å²", "methods_and_checks": ["The binary-encounter-Bethe (BEB) model, on PySCF's Hartree–Fock orbitals with its threshold moved to DFT's ionisation energy, or on G₀W₀'s levels from ωB97X-D3(BJ). Both have core potentials beyond Ne. On 1 measured peak cross section of a transition metal's compound, BEB on Hartree–Fock's levels is off by 0.30 Å² (2.0%), but that is too few to judge."], "members": [{"member": "Ru(MeCp)2", "BEB on Hartree–Fock's levels": 33.5, "BEB on G₀W₀'s levels": 38.4}, {"member": "Ru(MeCp)(NH2)", "BEB on Hartree–Fock's levels": 22.1, "BEB on G₀W₀'s levels": 26.2}, {"member": "Ru(NH2)2", "note": "The quintet of Ru(NH2)2 lies too close to its triplet to be sure of its spin.", "BEB on Hartree–Fock's levels": 11.1, "BEB on G₀W₀'s levels": 13.6}], "agreement": {"BEB on G₀W₀'s levels against BEB on Hartree–Fock's levels": {"on_each_member's_sign": {"agree": 3, "disagree": 0}, "on_each_pair's_order": {"agree": 3, "disagree": 0}, "mean_difference": 3.83, "mean_absolute_difference_as_percent_of_the_mean_size": 17.2, "mean_absolute_difference_in_changes_between_members_as_percent_of_their_mean_size": 10.7}}}, {"quantity": "the mean static electronic polarisability, in Å³", "methods_and_checks": ["ωB97M-V without its VV10 term, in PySCF, with all electrons in x2c-TZVPPall and diffuse functions. The polarisability is the electronic part alone, from the dipole in small static fields. The check that follows covers only the members that are marked as within it. On 16 measured polarisabilities (of hydrides, halides, three metallocenes and OsO4), ωB97M-V is off by a mean of 0.31 Å³ (3.6%), which passes the limit of 6% that was set beforehand, as do its trends."], "members": [{"member": "Ru(MeCp)2", "note": "It's within the check.", "ωB97M-V": 23.1}, {"member": "Ru(MeCp)(NH2)", "ωB97M-V": 16.2}, {"member": "Ru(NH2)2", "note": "The quintet of Ru(NH2)2 lies too close to its triplet to be sure of its spin.", "ωB97M-V": 9.57}]}]}